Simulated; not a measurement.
{"step": "CNH* → NH* + C*", "face": "HfSi(210)", "about": "Part of a network of reactions for the thermal atomic layer deposition of HfSi on itself. The slab was cut from the crystal at rev-vdW-DF2's lattice (a = 6.878, b = 3.778, c = 5.234 Å), and is 6.0 Å thick, with its lowest 42% of atoms held and Si outermost. In rev-vdW-DF2 it had the lowest surface energy of 39 endings of 9 low-index faces that aren't polar, each in its smallest cell, at chemical potentials midway between those of the film's equilibria with its two neighbouring solids. In rev-vdW-DF2's tests of this slab with Cl, CO and an adatom, a finer k-mesh than the energies' moved an energy of adsorption by up to 0.004 eV (0.2%), a wider cell (where the site was the same) by 0.009 eV (0.5%), and more held layers by 0.07 eV (4.1%), where the percentages are of those energies' mean size.", "method": "Plane-wave PAW DFT in our DFT code. rev-vdW-DF2 made the structures and vibrations, from starts that learned potentials proposed, and r²SCAN+rVV10, optB88-vdW and RPBE are single points on those structures. optB88-vdW is close kin to rev-vdW-DF2, so their agreement shows little, and RPBE has no dispersion, so it binds large fragments too weakly. A star marks what is adsorbed. Each fragment is alone in its cell on a clean face, where a film that grows is crowded and rough. Energies are electronic, with no zero-point energy unless they say so. The slab is Hf24Si24, with its lowest 20 atoms held, in a cell of 1.07 nm² by 22.5 Å, with a dipole correction. Its k-mesh is 2×2 shifted for structures and 3×3 for energies, which are extrapolated from a Gaussian smearing of 0.2 eV. Each energy had a search for lower electronic states. rev-vdW-DF2's also tested for a magnet, and the other methods have spin only where it found one. Wavenumbers are with the slab held still, so by the reduced mass the stretch of a bond to one of its atoms is too low, by up to about half where that atom is much the lighter. Reactants and products are each at their lowest found, and apart, from runs that aren't among those timed here. Atoms count as bonded within 1.22 times the sum of their covalent radii plus 0.1 Å, and hollows of different stacking aren't told apart.", "search": "The learned potential PET-MAD began 18 scans and 40 guesses with the bonds half made, and refined the lowest, which it also tried at 24 other places. Another learned potential climbed from 32 copies of the lowest tops. DFT tried 2 of the lowest paths, and a lower one may exist. Moves between sites and conformers are taken to be faster than the step. One calculator jumped between all these structures, which is the likely cause of any warning on its trajectory's energy.", "known_errors": ["Against 15 barriers of small molecules on Ru, Rh, Ir and NiAl, derived from measurements (three are those of functionals that match molecular beams, one of them RPBE), the mean absolute error was 0.41 eV (46% of the mean size) in rev-vdW-DF2, 0.50 (55%) in r²SCAN+rVV10, 0.35 (39%) in optB88-vdW and 0.16 (18%) in RPBE. On average rev-vdW-DF2 put the 7 from the gas 0.56 eV (77%) too low, the 5 splittings on the surface 0.29 eV (31%) too low and the 3 recombinations 0.28 eV (22%) too high. In rev-vdW-DF2, 29 differences between them of over 0.2 eV (0.87 on average) were 58% off, and 86% had the right sign. So rev-vdW-DF2 missed our pass mark (0.2 eV and 25%, with differences under 50% off and 85% right in sign). RPBE met it. Trends between faces are barely tested. No measured case had a halogen, a precursor or a large ligand, or was on Mo or a silicide.", "A random 162 steps were searched again on PET-MAD alone, about three times as hard and from another seed. In rev-vdW-DF2 its top was over 0.1 eV lower (about 14% of a typical barrier) in 24, and that much higher in 11. Only 10 of the lower ones were converged saddles that lead to the products, and those were at most 0.5 eV lower.", "As a test of the program alone, VASP made r²SCAN+rVV10 single points on the same structures for 1099 steps of smaller fragments without spin. Its barriers differed from our DFT code's by a mean 0.004 eV (0.6% of their mean size), and by at most 0.03."], "outcome": "The top is a saddle that was converged on DFT's forces, with a negative curvature along its mode. DFT relaxations from its two sides gave the structures before and after it. Those could stop at 0.05 eV/Å, so either may be a shelf and no true minimum.", "top_above_the_reactants_eV": {"rev-vdW-DF2": 1.25, "r²SCAN+rVV10": 1.32, "optB88-vdW": 1.19, "RPBE": 1.32, "range": "0.13 eV, 10% of their mean size (0.13 eV without RPBE)"}, "reaction_energy_eV": {"rev-vdW-DF2": -0.61, "r²SCAN+rVV10": -0.64, "optB88-vdW": -0.72, "RPBE": -0.46, "range": "0.26 eV, 43% of their mean size (0.11 eV without RPBE)", "signs": "agree"}, "rates": {"about": "By transition-state theory, at kT/h over the highest in free energy of the top and the two sides, with no tunnelling, diffusion or count of equivalent paths. Where two fragments meet, a constant is per site, and is to be multiplied by both coverages. The adsorbate's atoms vibrate harmonically on a rigid slab, with imaginary modes and those under 50 cm⁻¹ raised to that, which understates the entropy of what is loosely bound.", "°C": [200, 300, 400], "forward": {"rev-vdW-DF2_zero_point_change_to_the_top_eV": -0.05, "rev-vdW-DF2_prefactor_over_the_top_at_300_°C_per_s": "8.7e+12", "log10_rate_constant_per_s": {"rev-vdW-DF2": [0.2, 2.4, 4.0], "r²SCAN+rVV10": [-0.6, 1.8, 3.5], "optB88-vdW": [0.8, 3.0, 4.5], "RPBE": [-0.5, 1.9, 3.5], "range": [1.4, 1.2, 1.0], "range_without_RPBE": [1.4, 1.2, 1.0]}}, "backward": {"rev-vdW-DF2_zero_point_change_to_the_top_eV": -0.01, "rev-vdW-DF2_prefactor_over_the_top_at_300_°C_per_s": "8.1e+12", "log10_rate_constant_per_s": {"rev-vdW-DF2": [-6.8, -3.3, -0.9], "r²SCAN+rVV10": [-7.9, -4.2, -1.6], "optB88-vdW": [-7.3, -3.7, -1.2], "RPBE": [-5.9, -2.6, -0.3], "range": [2.0, 1.6, 1.3], "range_without_RPBE": [1.1, 0.9, 0.7]}}}, "in_rev-vdW-DF2": {"apart": {"CNH*": "C to 2 Hf and 1 Si; N to 2 Hf", "C*": "C to 4 Hf and 1 Si", "NH*": "N to 2 Hf and 1 Si"}, "along_the_path": {"before": {"eV_against_the_top_on_the_structures_mesh": -0.13, "parting_C1–N2_Å": 1.54, "bonded": "C to 4 Hf and 1 Si; N to 1 Hf and 1 Si"}, "top": {"eV_against_the_top_on_the_structures_mesh": 0.0, "parting_C1–N2_Å": 1.88, "bonded": "C to 4 Hf and 1 Si; N to 1 Hf and 1 Si"}, "after": {"eV_against_the_top_on_the_structures_mesh": -1.59, "parting_C1–N2_Å": 2.7, "bonded": "C to 4 Hf and 1 Si; N to 1 Hf and 1 Si"}}, "at_the_top": {"bonds_to_the_slab_Å": {"C1–Si(s)": [1.88], "C1–Hf(s)": [2.1, 2.34, 2.57, 2.57], "N2–Si(s)": [1.79], "N2–Hf(s)": [2.17]}, "own_bonds_Å": {"C1–N2": 1.88, "N2–H3": 1.02}, "bader_charge_e": -2.6, "bader_charges_e": {"C1": -1.61, "N2": -1.37, "H3": 0.38}, "work_function_eV": {"clean": 4.4, "with_it": 4.08}, "d_band_centre_of_the_bonded_atoms_when_clean_eV": 1.41, "largest_move_of_a_slab_atom_Å": 1.07, "wavenumbers_cm-1": "366i 211 347 439 544 756 786 909 3392", "structure_Å": "C1 0.00 0.00 -0.17; N2 0.94 0.80 1.25; H3 0.79 0.12 2.00; Hf(s) -0.07 0.96 -2.54; Hf(s) 0.51 -1.88 -0.95; Hf(s) 2.41 0.87 -0.34; Hf(s) -2.32 -0.23 -0.38; Si(s) -0.52 1.63 0.61"}}, "notes_on_the_results": {"doubts": ["C* moves an atom of the slab by 0.99 Å, so it doesn't simply lie on the face as that was cut.", "The top moves an atom of the slab by 1.07 Å, so it doesn't simply lie on the face as that was cut."]}, "run_times": ["a search for a fragment's poses with the learned potential PET-MAD (51 atoms): 86 s on 16 vCPUs (Intel Xeon).", "a search for a step's saddles with the learned potential PET-MAD (51 atoms): 336 s on 16 vCPUs (Intel Xeon).", "rev-vdW-DF2 search for a saddle and its ends in our DFT code, with the learned potential PET-MAD choosing the steps, 2 runs (51 atoms): 382 to 453 s each on 16 vCPUs (AMD EPYC, Intel Xeon).", "rev-vdW-DF2 relaxation of a slab in our DFT code (48 atoms): 69 s on 16 vCPUs (Intel Xeon).", "rev-vdW-DF2 single point on a slab in our DFT code, with a search for lower electronic states, 3 runs (48 to 51 atoms): 25 to 248 s each on 16 vCPUs (AMD EPYC, Intel Xeon).", "r²SCAN+rVV10 single point on a slab in our DFT code, with a search for lower electronic states, 2 runs (48 to 51 atoms): 90 to 133 s each on 16 vCPUs (AMD EPYC, Intel Xeon).", "optB88-vdW single point on a slab in our DFT code, with a search for lower electronic states, 2 runs (48 to 51 atoms): 35 to 50 s each on 16 vCPUs (AMD EPYC).", "RPBE single point on a slab in our DFT code, with a search for lower electronic states, 2 runs (48 to 51 atoms): 24 to 30 s each on 16 vCPUs (AMD EPYC).", "searches for saddles and their ends with a learned potential, and not DFT (51 atoms): 17 s on one shared H100.", "rev-vdW-DF2 force constants of an adsorbate by finite differences in our DFT code (51 atoms): 303 s on 16 vCPUs (Intel Xeon)."]}